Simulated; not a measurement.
{"formula": "Bi14Mo5O36", "space_group": "C2", "property": "point defect", "of": {"defect": "Mo on Bi's site", "site": ["Bi", "4c", 0.2414, 0.0032, 0.8111]}, "method": {"name": "DD-RSH-CAM supercell at one k-point, with the atoms held where r²SCAN left them after a search in PBEsol, and corrected for its size", "program": "VASP 6.6.1, with our DFT code for the band gap and the permittivities, and pydefect 0.10.1 for the correction", "known_error": "This sort of defect wasn't checked systematically, but donors' levels deeper than 0.1 eV were 0.4 eV from measured ones on average, and anion vacancies' 0.2 eV."}, "notes": ["Charges from +3 to −3 were calculated, in a supercell of 110 atoms whose images lie 10.4 Å apart. There, at one mean-value k-point, away from Γ, VASP relaxed 34 defect structures with PBEsol, and then, with r²SCAN, the best at each charge that the defect held. A relaxation stops, often at its first step in the second functional, once it is predicted to gain under 4 meV more in the first or 8 meV in the second, and that gain is counted. One that runs out of steps may have up to 50 meV left. The size correction (after Kumagai and Oba) uses a static permittivity of 28 to 43 by axis. Of two sites it is on the one that is lowest at a charge of +3, by 0.85 eV in PBEsol. Its other charges were started only there, and on another site its levels may differ. Of the seven sites that Bi has, only three were calculated.", "Each charge's spin was chosen in PBEsol, at a k-point that splits degenerate levels, so a higher one may be the true one. Places off the site weren't searched at a charge of +3, and so small an ion may lie lower at one. Only the nearest neighbours are listed, so longer bonds may be left out."], "caution": "Some of these results are doubtful; see the notes after them.", "structure": {"cell": {"a": 34.482, "b": 5.665, "c": 8.664, "beta": 99.48}, "sites": [["Bi", "4c", 0.0263, 0, 0.327], ["Bi", "4c", 0.0518, 0.5, 0.6067], ["Bi", "4c", 0.1049, 0.4772, 0.2676], ["Bi", "4c", 0.1301, 0.9735, 0.557], ["Bi", "4c", 0.1805, 0.0077, 0.2252], ["Bi", "4c", 0.2101, 0.5616, 0.5322], ["Bi", "4c", 0.2414, 0.0032, 0.8111], ["Mo", "2a", 0, 0.4906, 0], ["Mo", "4c", 0.0813, 0.9862, 0.94], ["Mo", "4c", 0.1611, 0.5157, 0.9007], ["O", "2b", 0, 0.2136, 0.5], ["O", "2b", 0, 0.7106, 0.5], ["O", "4c", 0.0137, 0.3199, 0.8451], ["O", "4c", 0.0393, 0.6707, 0.0896], ["O", "4c", 0.0451, 0.8552, 0.7942], ["O", "4c", 0.0683, 0.1389, 0.1049], ["O", "4c", 0.0733, 0.2666, 0.4287], ["O", "4c", 0.0764, 0.7555, 0.4466], ["O", "4c", 0.1052, 0.1895, 0.8351], ["O", "4c", 0.1181, 0.7768, 0.0165], ["O", "4c", 0.1282, 0.6139, 0.7291], ["O", "4c", 0.1497, 0.2128, 0.3777], ["O", "4c", 0.1525, 0.7272, 0.3924], ["O", "4c", 0.1559, 0.3711, 0.0839], ["O", "4c", 0.1918, 0.3157, 0.819], ["O", "4c", 0.195, 0.7467, 0.9577], ["O", "4c", 0.198, 0.9095, 0.6251], ["O", "4c", 0.2317, 0.7313, 0.3422], ["O", "4c", 0.2329, 0.2142, 0.3064]], "relaxed_in": "r²SCAN", "starting_structure": "a calculated one from the Materials Project"}, "values": {"host_band_gap_eV": 4.31, "stable_charges": null, "transition_levels": [{"charges": "+3/+2", "above_valence_band_eV": null, "below_conduction_band_eV": null}, {"charges": "+2/-1", "above_valence_band_eV": null, "below_conduction_band_eV": null}, {"charges": "-1/-2", "above_valence_band_eV": null, "below_conduction_band_eV": null}]}, "ground_state": {"method": "r²SCAN", "program": "our DFT code", "energy_above_hull_meV_per_atom": 1, "magnetic_order": "none"}, "notes_on_the_results": {"notes": ["VASP then ran DD-RSH-CAM on seven of the defect's structures and on the perfect cell, with the atoms held. Those are the states that were stable in r²SCAN or might become so, and the hybrid hasn't tested any other charge. The valence-band top is the perfect cell's highest level, moved by r²SCAN's step from its k-point to the true top, and the gap of 4.3 eV is DD-RSH-CAM's by our DFT code. These values leave out spin–orbit coupling, which narrows the ground state's gap by 0.10 eV. DD-RSH-CAM's share of exact exchange falls from 100% at short range to 19% at long range, which is the inverse of the crystal's electronic permittivity, and is half way between at 0.4 Å. Where a band edge is made of d levels whose shell isn't full, DD-RSH-CAM's gap can be far too wide: by 1 to 3 eV in the monoxides from MnO to NiO (Liu et al., 2020, J. Phys.: Condens. Matter 32, 015502). In our tests it is 0.7 eV too wide in TiO₂, whose shell is empty, and in LiCoO₂, whose cobalt has no moment, it is 6.5 eV where HSE06 gives 4.2.", "As the Fermi level rises through the gap, the defect's charge seems to go from +3 to +2, then −1, then −2. (+3/+2) isn't settled, and came out 2.73 eV above the valence-band top and 1.58 eV below the conduction-band bottom. (+2/−1) isn't settled, and came out 3.13 eV above the valence-band top and 1.18 eV below the conduction-band bottom. It takes more than one electron at once (negative U), and there the charge +1 lies 0.67 eV higher and 0 lies 0.17 eV higher. (−1/−2) isn't settled, and came out 3.55 eV above the valence-band top and 0.76 eV below the conduction-band bottom.", "Counting from the valence-band top, the study from r²SCAN's energies, in HSE06's gap of 3.6 eV, has (+3/+2) at 2.40 eV; (+2/−1) at 2.82 eV; (−1/−2) at 3.25 eV. That puts (+3/+2) 1.24 eV, (+2/−1) 0.82 eV and (−1/−2) 0.38 eV below HSE06's conduction-band bottom.", "At a charge of +3, it has 4 O at 1.73 to 1.88 Å, where Bi had 4 O at 2.08 to 2.47 Å, and lies 0.3 Å off the site, and one O atom has moved 1.8 Å off its site. At a charge of +2, with one unpaired electron and 75% of the atoms' spin on one Mo, it has 4 O at 1.74 to 1.85 Å, where Bi had 4 O at 2.08 to 2.47 Å, and lies 0.3 Å off the site, and one O atom has moved 1.8 Å off its site. At a charge of −1, with two unpaired electrons and 66% of the atoms' spin on one Mo, it has 6 O at 2.00 to 2.26 Å, where Bi had 4 O at 2.08 to 2.47 Å, and one O atom has moved 1.0 Å towards the defect's site. At a charge of −2, with one unpaired electron and 53% of the atoms' spin on one Mo, it has 6 O at 2.00 to 2.24 Å, where Bi had 4 O at 2.08 to 2.47 Å, and lies 0.3 Å off the site, and one O atom has moved 1.0 Å towards the defect's site.", "At a charge of +2, DD-RSH-CAM leaves a force of 2.7 eV/Å, net of any in the perfect cell, on an atom, so that state might gain up to some tenths of an eV by relaxing.", "At a charge of 0 and −1 at least one starting structure didn't settle, or rearranged the whole cell, and is left out. It didn't settle on every site, so a lower one may have been missed. Where Mo has a partly filled d or f shell, its levels are less sure, since its structures and spins are r²SCAN's, and a hybrid too can misplace such a shell. At a charge of −2 the host's own atoms have taken moments in the hybrid, which the runs without spin lack. That can make it far too stable, so these levels and energies can't be trusted.", "The remaining notes are on the crystal's structure and ground state.", "Without spin–orbit coupling, a wide gap in r²SCAN of an oxide of Bi is typically within about 10% of the measured edge of absorption."]}, "run_times": {"this_property": ["Our DFT code, r²SCAN DFPT permittivity and Born charges with their ground state (55 atoms, 25 k-points, further k-points of its own for the field's response): 1.9 min on 16 vCPUs (AMD EPYC).", "Our DFT code, RPA@r²SCAN dielectric matrix at one q-point with its ground state (55 atoms, 3 k-points, 3,482 empty bands, 100 eV screening cutoff): 12 min on 16 vCPUs (AMD EPYC).", "Our DFT code, DD-RSH-CAM single point (55 atoms, 15 k-points): 9.0 min on 32 vCPUs (AMD EPYC).", "Our DFT code, DD-RSH-CAM's screened stand-in single point with band energies (55 atoms, 15 k-points, bands at 6 k-points): 14 min on 32 vCPUs (AMD EPYC).", "Our DFT code, r²SCAN single point (55 atoms, 60 k-points): 52 s on 16 vCPUs (AMD EPYC).", "Our DFT code, HSE06 single point with band energies (55 atoms, 15 k-points, bands at 6 k-points): 11 min on 32 vCPUs (AMD EPYC).", "Our DFT code, r²SCAN single point with band energies (55 atoms, 25 k-points, bands at 4 k-points): 28 s on 16 vCPUs (AMD EPYC).", "Our DFT code, r²SCAN DFPT Γ-point phonons, permittivity and Born charges with their ground state (55 atoms, 25 k-points, further k-points of its own for the field's response): 16 min on 16 vCPUs (AMD EPYC).", "pydefect, finite-size charge corrections, 41 runs: 2 to 4 s each on 4 vCPUs, summing to 1.9 min.", "Its runs, timed or not, include those on the perfect crystal, and the semilocal search for the defect's structures."]}}